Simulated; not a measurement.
{"material": "amorphous La₀.₈Y₀.₂O₁.₅ on Ge", "family": "amorphous insulators on silicon, germanium and other cubic channels", "design": {"channel": "Ge", "host": "La", "guest": "Y", "share": 0.2, "nitrogen": 0}, "what": "one cell of amorphous La₀.₈Y₀.₂O₁.₅", "formula": "La29Y7O54", "method": "Quenched from the melt with the learned potential PET-MAD, which also gave the vibrations, and relaxed with its cell in r²SCAN (our DFT code). The gap with vibrations is from one snapshot, so its difference from the gap at rest is noisy. A gap is at Γ. It passes over one filled level for every 20 anions, and up to as many empty ones that are spread over fewer than ten atoms. The optical permittivity is from r²SCAN in VASP.", "check_against_measurements": {"summary": "This method failed its check, against internal photoemission from one group on 12 channels and photoemission from seven groups on silicon. Between channels, a change in the insulator's conduction edge over the channel's valence edge was 0.68 eV off (root mean square), where 0.5 was allowed and predicting no change gives 0.70. A change of insulator was 0.69 eV off for electrons, against 0.64, and 0.87 for holes, against 0.92. Without silica, both were about twice as far off as predicting no change. Against internal photoemission, the conduction edges of insulators other than silica lay 0.5 eV too low on silicon, on average, and 0.5 eV too high on germanium. Barriers for holes were 0.7 eV too high on average, and Al₂O₃'s and HfO₂'s on silicon 0.9 to 2.3 eV too high. Nine of the alloy channels weren't compared, SiGe among them. The channel's gap, which the barrier for electrons subtracts, is unchecked, as are the density, the permittivity and the bonds.", "properties": {}}, "caveats": ["By our own rule, a cell is partly crystallised if its cations' strongest Bragg peak is over half a perfect crystal's. Glassy ones have 0.15 to 0.4 of it, and some lie between.", "The hybrid's gaps of these glasses can miss those of real films by about 2 eV either way. Silica's is 9.9 eV against a measured 8.9 (Afanas'ev and Stesmans, 2000)."], "quench_ps": 14.7, "partly_crystallised": true, "density_g_cm3": 6.241, "optical_permittivity_zz": 4.276, "gap_ev": {"r2scan": 4.04, "hse06": 5.061, "dielectric_dependent_pbe0": 5.664, "dielectric_dependent_pbe0_with_vibrations": 5.159}, "cations": {"La": {"anions_around": 6.586, "median_bond_angstrom": 2.468}, "Y": {"anions_around": 6.0, "median_bond_angstrom": 2.293}}, "largest_force_left_ev_angstrom": 0.049, "structure_from_learned_potential": {"lattice_angstrom": [[11.327, 0.0, 0.0], [0.0, 11.327, 0.0], [0.0, 0.0, 11.327]], "sites_fractional": [["La", 0.6252, 0.2196, 0.0697], ["La", 0.9369, 0.2255, 0.9335], ["La", 0.964, 0.7106, 0.632], ["O", 0.4381, 0.3657, 0.4581], ["O", 0.1357, 0.8653, 0.2283], ["O", 0.2221, 0.5129, 0.5669], ["O", 0.4865, 0.8873, 0.1852], ["O", 0.2462, 0.5281, 0.9057], ["La", 0.451, 0.4574, 0.2548], ["O", 0.6527, 0.4806, 0.3385], ["La", 0.6075, 0.7408, 0.7225], ["O", 0.1158, 0.3028, 0.2629], ["O", 0.4655, 0.1933, 0.9352], ["O", 0.9013, 0.8446, 0.002], ["La", 0.0797, 0.4475, 0.4139], ["O", 0.8052, 0.7207, 0.781], ["O", 0.5922, 0.8999, 0.4566], ["O", 0.9175, 0.5418, 0.3452], ["O", 0.8622, 0.1412, 0.7447], ["La", 0.2667, 0.1555, 0.8554], ["O", 0.9525, 0.4616, 0.8725], ["O", 0.9739, 0.104, 0.4834], ["La", 0.6085, 0.7137, 0.3762], ["Y", 0.2669, 0.687, 0.4813], ["La", 0.4743, 0.0189, 0.3347], ["O", 0.7259, 0.1406, 0.5393], ["O", 0.5441, 0.5404, 0.8204], ["La", 0.1395, 0.9692, 0.4045], ["O", 0.1335, 0.2992, 0.9287], ["La", 0.8164, 0.941, 0.8362], ["O", 0.2621, 0.0805, 0.053], ["Y", 0.5899, 0.6512, 0.0325], ["O", 0.9342, 0.0803, 0.0868], ["La", 0.4495, 0.4951, 0.6148], ["O", 0.9402, 0.475, 0.5991], ["O", 0.4769, 0.2168, 0.235], ["La", 0.2868, 0.7223, 0.8481], ["O", 0.0818, 0.6993, 0.8051], ["O", 0.3531, 0.9602, 0.8083], ["Y", 0.8851, 0.2626, 0.5813], ["O", 0.3105, 0.3811, 0.1151], ["La", 0.0961, 0.9447, 0.0383], ["O", 0.9257, 0.9108, 0.6563], ["O", 0.702, 0.7182, 0.1868], ["O", 0.2814, 0.1142, 0.3606], ["La", 0.4582, 0.96, 0.9844], ["La", 0.7484, 0.464, 0.8084], ["O", 0.8979, 0.9287, 0.3107], ["O", 0.1706, 0.6028, 0.317], ["O", 0.0867, 0.2607, 0.6458], ["La", 0.1222, 0.4413, 0.7528], ["Y", 0.9315, 0.6614, 0.9374], ["O", 0.2735, 0.8244, 0.0163], ["La", 0.416, 0.4161, 0.9365], ["O", 0.5223, 0.7781, 0.9079], ["Y", 0.7801, 0.5133, 0.4878], ["O", 0.3443, 0.3347, 0.7335], ["La", 0.6326, 0.1661, 0.723], ["O", 0.9024, 0.3298, 0.1161], ["O", 0.4218, 0.6074, 0.1074], ["O", 0.3282, 0.8715, 0.4179], ["O", 0.3847, 0.7205, 0.6483], ["La", 0.7957, 0.4925, 0.1737], ["La", 0.768, 0.9295, 0.1491], ["Y", 0.2803, 0.208, 0.1904], ["O", 0.4213, 0.6307, 0.3744], ["La", 0.2958, 0.2352, 0.5406], ["O", 0.7615, 0.5754, 0.9831], ["La", 0.4095, 0.9399, 0.6161], ["La", 0.7976, 0.9562, 0.4929], ["O", 0.9875, 0.6059, 0.1125], ["O", 0.5876, 0.4275, 0.0889], ["La", 0.6281, 0.265, 0.4141], ["O", 0.6739, 0.0196, 0.9868], ["O", 0.8141, 0.7232, 0.4766], ["O", 0.4738, 0.132, 0.56], ["O", 0.7206, 0.2832, 0.8879], ["O", 0.0918, 0.7779, 0.4831], ["La", 0.3151, 0.7532, 0.2039], ["O", 0.6422, 0.9521, 0.7182], ["O", 0.7102, 0.1219, 0.2551], ["O", 0.0729, 0.056, 0.8608], ["La", 0.1143, 0.4435, 0.0796], ["La", 0.9825, 0.7279, 0.2933], ["La", 0.9225, 0.1816, 0.2679], ["O", 0.8408, 0.3227, 0.403], ["O", 0.6979, 0.361, 0.6198], ["O", 0.6189, 0.6033, 0.569], ["O", 0.2257, 0.0428, 0.603], ["Y", 0.0457, 0.0627, 0.6728]]}, "structure_after_r2scan": {"lattice_angstrom": [[10.637, -0.071, 0.127], [-0.071, 12.192, 0.014], [0.127, 0.014, 11.315]], "sites_fractional": [["La", 0.6293, 0.2272, 0.0877], ["La", 0.9357, 0.2166, 0.9487], ["La", 0.9682, 0.7188, 0.6277], ["O", 0.3946, 0.3569, 0.4487], ["O", 0.1221, 0.8411, 0.2103], ["O", 0.2375, 0.5442, 0.5835], ["O", 0.5243, 0.8656, 0.1555], ["O", 0.2315, 0.5147, 0.921], ["La", 0.4374, 0.4723, 0.2686], ["O", 0.6438, 0.4655, 0.3464], ["La", 0.6056, 0.7233, 0.7129], ["O", 0.1321, 0.3054, 0.3067], ["O", 0.4602, 0.2381, 0.9568], ["O", 0.8956, 0.8503, 0.9953], ["La", 0.1069, 0.4683, 0.4151], ["O", 0.811, 0.6811, 0.7706], ["O", 0.588, 0.9108, 0.4313], ["O", 0.9228, 0.5224, 0.3415], ["O", 0.8499, 0.1313, 0.7572], ["La", 0.2782, 0.1829, 0.8551], ["O", 0.9656, 0.42, 0.8906], ["O", 0.9682, 0.1154, 0.4918], ["La", 0.6263, 0.7287, 0.3839], ["Y", 0.2969, 0.7061, 0.4969], ["La", 0.4517, 0.0074, 0.2997], ["O", 0.6963, 0.156, 0.5662], ["O", 0.4882, 0.5755, 0.8012], ["La", 0.1159, 0.9408, 0.3974], ["O", 0.1425, 0.2632, 0.0066], ["La", 0.7895, 0.9383, 0.8337], ["O", 0.2969, 0.0612, 0.0498], ["Y", 0.6104, 0.7065, 0.0533], ["O", 0.948, 0.0739, 0.1156], ["La", 0.4545, 0.4611, 0.6178], ["O", 0.9321, 0.4596, 0.6206], ["O", 0.4668, 0.2015, 0.2345], ["La", 0.2927, 0.6886, 0.8464], ["O", 0.0806, 0.6774, 0.8048], ["O", 0.4381, 0.0613, 0.7836], ["Y", 0.8792, 0.2612, 0.5953], ["O", 0.3156, 0.3908, 0.1266], ["La", 0.1106, 0.9514, 0.0361], ["O", 0.9334, 0.9094, 0.6516], ["O", 0.7387, 0.7057, 0.2078], ["O", 0.2273, 0.0885, 0.3098], ["La", 0.4659, 0.9595, 0.9679], ["La", 0.7749, 0.4684, 0.8098], ["O", 0.8867, 0.9051, 0.3349], ["O", 0.1937, 0.574, 0.2707], ["O", 0.0896, 0.2527, 0.6649], ["La", 0.1268, 0.4387, 0.7472], ["Y", 0.9246, 0.6798, 0.9413], ["O", 0.2872, 0.8251, 0.9863], ["La", 0.4379, 0.4381, 0.9548], ["O", 0.6017, 0.8163, 0.9037], ["Y", 0.7741, 0.5002, 0.4886], ["O", 0.3429, 0.35, 0.7562], ["La", 0.6216, 0.1886, 0.7647], ["O", 0.8593, 0.3078, 0.1312], ["O", 0.4372, 0.6186, 0.0836], ["O", 0.323, 0.8681, 0.3947], ["O", 0.3791, 0.7746, 0.6587], ["La", 0.7822, 0.4863, 0.1695], ["La", 0.7808, 0.952, 0.1665], ["Y", 0.2757, 0.2137, 0.1607], ["O", 0.4271, 0.6524, 0.3565], ["La", 0.2502, 0.2052, 0.4785], ["O", 0.7432, 0.5829, 0.9823], ["La", 0.4314, 0.964, 0.6032], ["La", 0.7766, 0.9856, 0.5068], ["O", 0.9812, 0.6045, 0.1023], ["O", 0.5862, 0.4125, 0.113], ["La", 0.6043, 0.2517, 0.4128], ["O", 0.6774, 0.0511, 0.9759], ["O", 0.8208, 0.6887, 0.4775], ["O", 0.4441, 0.1185, 0.4767], ["O", 0.7224, 0.301, 0.8946], ["O", 0.1017, 0.7443, 0.4609], ["La", 0.3094, 0.7407, 0.1942], ["O", 0.6509, 0.9199, 0.6786], ["O", 0.712, 0.1095, 0.2776], ["O", 0.0849, 0.0634, 0.8662], ["La", 0.1155, 0.452, 0.0841], ["La", 0.9622, 0.7094, 0.2851], ["La", 0.9361, 0.1988, 0.2866], ["O", 0.8308, 0.3159, 0.4229], ["O", 0.6675, 0.371, 0.6442], ["O", 0.5984, 0.5994, 0.5576], ["O", 0.2166, 0.0302, 0.5823], ["Y", 0.0433, 0.0626, 0.6795]]}, "run_times": ["r²SCAN and HSE06 on the channel's crystal in our DFT code (8 atoms): 44 s on 16 vCPUs (Intel Xeon).", "melt, quench and vibrations of the glass with PET-MAD, 6 runs (90 atoms): 1,531 to 1,682 s each on 4 vCPUs (AMD EPYC).", "r²SCAN relaxation of the glass in our DFT code, 6 runs (90 atoms): 115 to 492 s each on 16 vCPUs (AMD EPYC).", "levels of the glass in our DFT code, once with HSE06 and twice with dielectric-dependent PBE0, 6 runs (90 atoms): 257 to 524 s each on 16 vCPUs (AMD EPYC, Intel Xeon).", "melt and quench of the insulator on the channel with PET-MAD, 10 runs (214 atoms): 739 to 1,853 s each on 16 vCPUs (AMD EPYC, Intel Xeon).", "r²SCAN relaxation of the stack in our DFT code, 10 runs (214 atoms): 331 to 836 s each on 16 vCPUs (AMD EPYC, Intel Xeon)."]}